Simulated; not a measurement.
{"formula": "KCuPaTe3", "space_group": "Cmcm", "property": "band gap", "method": {"name": "HSE06, without phonons or spin–orbit coupling", "program": "dft", "known_error": "We have no test on such magnets, and in our tests on four magnetic dioxides of actinides HSE06 missed the measured gap by 0.3 eV on average."}, "notes": ["Whether the gap is direct is judged in the zone of the magnetic cell, which is twice as large as the crystal's primitive cell and folds its bands.", "Spin–orbit coupling, which is left out, splits a partly filled f shell, and may change this gap markedly.", "The remaining notes are on the crystal's structure and ground state.", "Few compounds of Pa have been made, so a missing competing phase is likelier than usual.", "A partly filled 5f shell has several states in r²SCAN, and a calculation can end in one that is up to 0.1 eV per atom above the lowest, with another gap and another ranking of the magnetic orders.", "r²SCAN+rVV10 can choose the wrong magnetic order, or give one to a crystal that really has none."], "caution": "The crystal's structure or ground state is in some doubt; see the notes after the results.", "structure": {"cell": {"a": 4.368, "b": 15.289, "c": 11.462}, "sites": [["K", "4c", 0, 0.2518, 0.25], ["Cu", "4c", 0, 0.5314, 0.25], ["Pa", "4a", 0, 0, 0], ["Te", "4c", 0, 0.9302, 0.25], ["Te", "8f", 0, 0.3664, 0.566]], "relaxed_in": "r²SCAN+rVV10", "starting_structure": "a calculated one from the Alexandria database"}, "values": {"band_gap_eV": 1.76, "gap_type": "indirect", "least_direct_gap_eV": 1.84, "band_gap_with_spin_orbit_eV": null}, "ground_state": {"method": "r²SCAN+rVV10", "program": "dft", "energy_above_hull_meV_per_atom": 0, "band_gap_eV": 0.73, "band_gap_with_spin_orbit_eV": 0.57, "magnetic_order": "antiferromagnetic"}, "notes_on_the_results": {"notes": ["HSE06 with spin–orbit coupling isn't set up here for magnets. The change that the coupling makes in r²SCAN+rVV10 would leave a gap of 1.59 eV, but what it does to this partly filled shell there needn't hold in HSE06.", "The remaining notes are on the crystal's structure and ground state.", "The ground state's moments on protactinium are the spins alone, without the orbital moments that spin–orbit coupling brings. The real moments on protactinium, and their order, may be quite different, or they may vanish.", "The ground state's band edges weren't searched for again with spin–orbit coupling, so its gap with that may be too wide."]}, "run_times": {"this_property": ["HSE06 single point with band energies, 2 runs (24 atoms, 12 k-points, bands at 9 k-points, spin-polarised): 13 to 20 min each on 32 vCPUs.", "PBEsol+U single point, 2 runs (24 atoms, 4 k-points, spin-polarised): 40 s to 14 min each on 4 vCPUs (Intel Xeon).", "PBEsol+U search for the lowest filling of the orbitals (24 atoms, 4 k-points, spin-polarised, light settings): 7.8 min on 4 vCPUs (Intel Xeon).", "Together these used 19 vCPU-hours."]}}